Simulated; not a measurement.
{"property": "how strain changes a hop's barrier", "host": "monoclinic HfO2", "formula": "HfO2", "defect": "an interstitial Ti", "symbol": "Ti_i", "method": "Plane-wave PAW DFT, in a supercell of 144 sites with one k-point away from Γ, Gaussian smearing of 0.01 eV and no symmetry, at 0 K and without vibrations, dispersion or spin–orbit coupling. The starts are the lowest form and the highest saddle of the lowest path for long-range travel that a search with elastic bands had found in r²SCAN, without strain and with an older build. r²SCAN relaxed the atoms to 0.005 eV/Å without strain, and to 0.01 at each strain of the series. The saddle, to twice those forces, came from a minimum-mode search that tested its curvature and order once but not its ends, and was mostly followed by relaxations across that mode and our own Newton steps along it. HSE06 and PBEsol each moved the atoms again, without strain. Each method has its own lattice and elastic constants, and its cutoff's middle is 570 eV in r²SCAN, 510 eV in HSE06 and 510 eV in PBEsol. Each relaxed cell was searched for lower electronic states. A strained one starts from the unstrained structure and magnetic order, so another form may come lower under strain. Dipoles come from the stress less the perfect supercell's, averaged over the defect's own symmetry. Charged formation energies have Kumagai and Oba's correction, with r²SCAN's static permittivity and its slope in the strain. Their dipoles take the band edge's own slope, in place of the program's estimated offset. A barrier is a plain difference of energies.", "known_error": "This kind missed its check against measurements. The main methods missed five measured migration volumes, all small, by 93% of their mean size on average. Only one was in a host with a gap, germanium, where r²SCAN has the right sign but over twice the size. No saddle's anisotropy was checked. A migration volume can depend on the supercell's size, mostly in oxides and Ge. In r²SCAN a larger supercell changed 13 of 77 migration volumes by over 10% and 0.5 Å³, with a median of 19% among those. Ten of them were among the 32 in oxides, and two among the five in Ge.", "definitions": "Strain and stress are positive in tension. The conventional cell's a lies along x and its b in the plane of x and y, and tensors are listed as xx, yy, zz, yz, xz and xy. The elastic dipole is minus the formation energy's slope in the strain, with the atoms' chemical potentials fixed. The relaxation volume is that energy's slope in the pressure, where 1 Å³ is 6.24 meV/GPa. It's the crystal's change of volume at a fixed number of sites. An atom's listed neighbours are only its nearest, and may leave out bonds that are over about a tenth longer. A charged defect's values depend on where its electrons go, and have the Fermi level tied to the valence band's top unless they name the conduction band. Where a strain splits either edge, dipoles and slopes take its mean. The barrier is the saddle's energy over the lowest form's, which needn't lie beside it, and leaves out the defect's formation. The migration dipole is the saddle's less the mean over the lowest form's orientations, and a positive migration volume means that pressure raises the barrier. Under biaxial strain the crystal is a film on the named plane with a free face, and under uniaxial stress a bar along the named direction with free sides, both by linear elasticity.", "notes": ["Another saddle on the path lay within 0.15 eV of this one, and could become the highest under strain.", "This charge needn't be the stable one at a given Fermi level.", "Without strain, one such path runs only along one line, or any equivalent one, and the search found none as low that spreads further.", "In r²SCAN the correction for the charge's images gives +4 Å³ of the relaxation volume of the lowest form, which is less sure for that.", "At a biaxial strain of -2% in r²SCAN, the saddle may have changed its form, as an atom moved 0.31 Å.", "At a biaxial strain of +2% in r²SCAN, the saddle may have changed its form, as an atom moved 0.31 Å."], "host_crystal": {"space_group": "P2_1/c", "a_b_c_Å": {"r²SCAN": [5.113, 5.182, 5.295], "HSE06": [5.127, 5.174, 5.302], "PBEsol": [5.096, 5.177, 5.271]}, "β_in_r²SCAN_degrees": 99.5, "volume_per_atom_Å3": {"r²SCAN": 11.53, "HSE06": 11.56, "PBEsol": 11.43}, "bulk_modulus_GPa": {"r²SCAN": 195, "HSE06": 209, "PBEsol": 185}, "elastic_constants_in_r²SCAN_GPa": {"C11": 346, "C12": 180, "C13": 97, "C15": 48, "C22": 431, "C23": 173, "C25": -9, "C33": 280, "C35": 8, "C44": 96, "C46": -11, "C55": 100, "C66": 142}, "band_gap_eV": {"r²SCAN": 4.59, "HSE06": 5.72, "PBEsol": 3.97}, "gap_under_pressure_meV_per_GPa": {"r²SCAN": 5.4, "HSE06": 0.4, "PBEsol": 9.3}}, "lowest_form": {"charge": 4, "net_spin_μB": 0, "structure_in_r²SCAN": {"point_group_within_0.1_Å": "1", "in_words": "One Ti lies between the sites, with 5 O at 1.83 to 1.97 Å and 1 Hf at 2.62 Å. The host's other largest moves are Hf by 0.49 Å and Hf by 0.34 Å.", "nearest_atoms_Å": ["Ti 0.00 0.00 0.00", "O -0.92 -1.40 0.72", "O 1.67 -0.82 -0.22", "O -0.48 -0.52 -1.75", "O -0.34 1.02 1.55", "O 0.09 1.77 -0.86", "Hf 1.60 0.62 -1.98", "Hf -2.37 0.05 1.56"]}, "Bader_charges_and_volumes_in_r²SCAN": "Ti +2.18 e and 7.0 Å³; the perfect host's Hf +2.73 e and 9.8 Å³; the perfect host's O -1.36 e and 12.4 Å³", "elastic_dipole_eV": {"r²SCAN": [8.1, 25.0, 17.0, -1.2, -2.9, 8.7], "HSE06": [9.8, 24.9, 20.7, -1.6, -3.5, 8.8], "PBEsol": [5.8, 24.1, 13.7, -0.9, -1.9, 8.2]}, "relaxation_volume_Å3": {"r²SCAN": 11.9, "HSE06": 13.4, "PBEsol": 10.0}, "relaxation_volume_with_the_Fermi_level_at_the_conduction_band_Å3": {"r²SCAN": 15.3, "HSE06": 13.7, "PBEsol": 16.0}}, "saddle": {"charge": 4, "net_spin_μB": 0, "structure_in_r²SCAN": {"point_group_within_0.1_Å": "1", "in_words": "One Ti lies between the sites, with 3 O at 1.76 to 1.88 Å, 1 O at 2.04 Å and 1 O at 2.32 Å. One Hf lies between the sites, with 5 O at 1.96 to 2.29 Å. A site of Hf, which in the perfect crystal has 7 neighbours at a mean 2.15 Å, is empty, with 7 O at 2.12 to 2.32 Å from its middle. The host's other largest moves are O by 0.55 Å, O by 0.47 Å and Hf by 0.34 Å.", "nearest_atoms_Å": ["Hf 0.47 0.03 -1.43", "Ti -0.26 0.23 2.04", "O 0.68 -0.98 1.18", "O 0.99 1.48 2.34", "O -1.21 1.25 0.78", "O 1.06 -1.84 -1.35", "O 1.57 0.99 -0.11", "O -0.95 1.31 -2.04", "O -1.59 1.19 3.25", "O 1.67 1.33 -2.63", "O -1.23 -1.25 -2.27", "O -1.85 -1.45 0.53", "O 0.17 -1.40 3.63", "Hf 2.58 0.14 1.52"]}, "Bader_charges_and_volumes_in_r²SCAN": "Ti +2.14 e and 7.1 Å³; Hf +2.70 e and 10.7 Å³", "elastic_dipole_eV": {"r²SCAN": [21.8, 26.7, 30.4, 4.3, 3.9, 1.6], "HSE06": [22.4, 26.1, 33.8, 4.3, 3.7, 1.8], "PBEsol": [18.9, 27.0, 25.2, 3.2, 4.5, 0.7]}, "relaxation_volume_Å3": {"r²SCAN": 21.1, "HSE06": 21.2, "PBEsol": 18.6}, "relaxation_volume_with_the_Fermi_level_at_the_conduction_band_Å3": {"r²SCAN": 24.5, "HSE06": 21.4, "PBEsol": 24.5}}, "hop": {"largest_moves_between_its_ends": "Ti by (0.5, 0.4, 2.8) Å and Hf by (-0.9, -0.3, 1.6) Å", "barrier_eV": {"r²SCAN": 2.43, "HSE06": 2.31, "PBEsol": 2.38}, "migration_dipole_eV": {"r²SCAN": [13.8, 1.9, 13.5, 4.3, 6.8, 1.6], "HSE06": [12.7, 1.4, 13.2, 4.3, 7.2, 1.8], "PBEsol": [13.2, 2.9, 11.6, 3.2, 6.4, 0.7]}, "migration_volume_Å3": {"r²SCAN": 9.3, "HSE06": 7.9, "PBEsol": 8.6}, "slopes_of_the_barrier": {"meV_per_%_of_biaxial_strain": {"(0 0 1)": {"r²SCAN": -7, "HSE06": 6, "PBEsol": -35}}, "meV_per_%_of_strain_under_uniaxial_stress": {"[1 0 0]": {"r²SCAN": -84, "HSE06": -70, "PBEsol": -76}}}, "classical_rates_with_an_assumed_prefactor_of_1e13_per_s": {"at_400_°C": {"log10_of_hops_per_s": {"r²SCAN": -5.2, "HSE06": -4.3, "PBEsol": -4.8}, "factor_at_1_GPa_of_pressure": {"r²SCAN": 0.37, "HSE06": 0.43, "PBEsol": 0.39}, "range_of_the_methods_in_decades": 0.9}, "at_1000_°C": {"log10_of_hops_per_s": {"r²SCAN": 3.4, "HSE06": 3.9, "PBEsol": 3.6}, "factor_at_1_GPa_of_pressure": {"r²SCAN": 0.59, "HSE06": 0.64, "PBEsol": 0.61}, "range_of_the_methods_in_decades": 0.5}}}, "agreement_of_the_methods": "Each of the defect's volumes and slopes has 3 methods. Of the 7 that aren't close to zero, they differ on the sign of 1 (the biaxial slope for the barrier on (0 0 1)), and their range is a median 15% of the largest size.", "series_in_r²SCAN": {"hydrostatic_pressure": {"volume_change_%": [-1.5, 0.0, 1.5], "pressure_GPa": [2.81, 0.0, -3.03], "lowest_form": {"mean_distance_from_Ti_to_its_5_nearest_O_Å": [1.886, 1.889, 1.891]}, "saddle": {"mean_distance_from_Ti_to_its_3_nearest_O_Å": [1.799, 1.808, 1.816]}, "barrier_eV": [2.608, 2.431, 2.268]}, "biaxial_strain_on_(0 0 1)": {"strain_%": [-2.0, -1.0, 0.0, 1.0, 2.0], "stress_GPa": [-8.93, -4.41, 0.0, 4.25, 8.31], "volume_change_per_unit_strain": 1.05, "lowest_form": {"mean_distance_from_Ti_to_its_5_nearest_O_Å": [1.886, 1.887, 1.889, 1.89, 1.891]}, "saddle": {"mean_distance_from_Ti_to_its_3_nearest_O_Å": [1.817, 1.814, 1.808, 1.806, 1.829]}, "barrier_eV": [2.407, 2.433, 2.431, 2.426, 2.413]}, "uniaxial_stress_along_[1 0 0]": {"strain_%": [-1.0, 0.0, 1.0], "stress_GPa": [-2.36, 0.0, 2.48], "volume_change_per_unit_strain": 0.52, "lowest_form": {"mean_distance_from_Ti_to_its_5_nearest_O_Å": [1.889, 1.889, 1.887]}, "saddle": {"mean_distance_from_Ti_to_its_3_nearest_O_Å": [1.798, 1.808, 1.813]}, "barrier_eV": [2.513, 2.431, 2.351]}}, "run_times": ["r²SCAN relaxation and search for lower states of the perfect supercell, in the DFT code (144 atoms): 178 s on 16 vCPUs (AMD EPYC).", "r²SCAN relaxation and search for lower states, in the DFT code (145 atoms): 145 s on 16 vCPUs (AMD EPYC).", "r²SCAN relaxations and searches for lower states under strain of the perfect supercell, in the DFT code, 3 runs (144 atoms): 237 to 475 s each on 16 vCPUs (AMD EPYC).", "r²SCAN relaxations and searches for lower states under strain, in the DFT code (145 atoms): 1,083 s on 16 vCPUs (AMD EPYC).", "r²SCAN saddle search and search for lower states, in the DFT code (145 atoms): 545 s on 16 vCPUs (AMD EPYC).", "r²SCAN saddle searches and searches for lower states under strain, in the DFT code (145 atoms): 3,834 s on 16 vCPUs (AMD EPYC).", "HSE06 relaxation and search for lower states of the perfect supercell, in the DFT code (144 atoms): 42 s on one H200.", "HSE06 relaxation and search for lower states, in the DFT code (145 atoms): 43 s on one H200.", "HSE06 saddle search and search for lower states, in the DFT code (145 atoms): 60 s on one H200.", "PBEsol relaxation and search for lower states of the perfect supercell, in the DFT code (144 atoms): 105 s on 8 vCPUs (AMD EPYC).", "PBEsol relaxation and search for lower states, in the DFT code (145 atoms): 162 s on 8 vCPUs (AMD EPYC).", "PBEsol saddle search and search for lower states, in the DFT code (145 atoms): 785 s on 8 vCPUs (AMD EPYC)."]}